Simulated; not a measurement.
{"material": "amorphous SiO₂/largely crystalline HfO₂ with an oxide layer of 50% B and 50% Bi", "family": "dipole layers between amorphous silica and largely crystalline hafnia", "design": {"dopant": "Bi", "codopant": "B", "share": 50}, "added_cations_1e14_per_cm2": {"B": 3.63, "Bi": 3.63}, "method": "Learned potentials made this structure. NEP89 quenched the two films, and PET-MAD relaxed them, and then, with every mass set to 25 u, melted the middle of the stack at 5000 K, held it at 3200 K for 4.5 ps, cooled it to 1400 K in 9 ps and then to 100 K, and relaxed it. r²SCAN at 500 eV (PAW, Γ point, dipole correction) then relaxed it for up to 12 steps, towards 0.12 eV/Å. Atoms tagged 0 stayed where the potentials put them, and those tagged 2 moved as one body. The undoped stacks' and crystalline oxides' values were calculated beforehand in the DFT code, with the same PAW files. A threshold shift is the vacuum step of a blank, which is the same stack with a layer of HfO₂, less this stack's.", "check_against_measurements": "This method missed its check: for six elements, differences between mean shifts were 0.32 V off, where 0.25 was allowed and predicting no change gives 0.44. That supports a large change's direction, and not its size. The other quantities are unchecked. No measured shift was compared for B. No measured shift was compared for Bi.", "limits": "There is no silicon channel, gate metal or fixed charge, and the layer was put at the interface by hand. The potentials have no explicit long-range electrostatics. PET-MAD's energies favour large dipoles more than r²SCAN's do, so it probably exaggerates differences between layers. The slab's free faces can set its gap. The melt's height is fixed by an assumed volume for each oxide, which the added thickness mostly repeats.", "note": "This is one small glass. Its step scatters from glass to glass by 0.6 to 1.2 V, depending on the layer, so only the mean of many is a prediction. A state's shares are as the DFT code divides it among the atoms, and another division would give other shares.", "zero_of_the_shifts": "The blank only adds HfO₂ to HfO₂, which should shift nothing, yet its vacuum step lies 0.26 ± 0.05 V from that of the stack with no layer, for an unknown cause. So the zero of these shifts is unsure by about that much, and those from the blank were mostly more negative than the measured ones.", "threshold_shift_of_all_cells_V": {"mean": -0.601, "standard_error": 0.066, "cells": 128, "mean_from_the_stack_with_no_layer": -0.336}, "r2SCAN": {"vacuum_step_hafnia_less_silica_eV": -1.781, "slab_gap_eV": 3.67, "highest_filled_state_shares": {"O": 0.89, "Si": 0.01, "Hf": 0.01, "Bi": 0.08, "B": 0.02}, "lowest_empty_state_shares": {"O": 0.4, "Si": 0.0, "Hf": 0.6, "Bi": 0.0, "B": 0.0}, "threshold_shift_V": -0.115, "largest_force_left_eV_per_angstrom": 0.072, "dopants": {"B": {"effective_coordination_number": 2.96, "oxygen_bond_angstrom": 1.373, "share_of_its_oxygens_on_Si": 0.17, "share_of_its_oxygens_on_Hf": 0.75}, "Bi": {"effective_coordination_number": 3.53, "oxygen_bond_angstrom": 2.169, "share_of_its_oxygens_on_Si": 0.54, "share_of_its_oxygens_on_Hf": 0.38}}, "Si_O_Si_bridges": 42, "oxygens_on_one_Si": 12, "O_O_bonds": 0}, "structure_from_the_learned_potentials": {"cell_angstrom": [10.5, 10.5, 29.0], "elements": "O O O O Si Si O Si Si Si Si O O Si O O O O Si O O O Si O O O Si Si O Si Si Si Si O O O O Si O O O Si O Si O O O O Si O O O O O O Si Si O Si O O O O O Si O O O O Si O O Hf O O O O O O O O O O O O O O Hf O Hf O Hf O O Hf O O O O O Hf Hf O Hf O O O O O Hf O Hf Hf Hf O Hf O Hf O Hf O O O O O O Hf Hf Hf O Hf O O O Hf Hf Hf O O O O Hf Hf O O O O Bi B O B O O B B O Bi O Bi O Bi O O O", "tags": "11100110101111110100100100100100010101110111101110000011010011101010010111211112112221122211221212112121222222211222121212121112221211212112111211111111111111111111", "positions_angstrom": [[1.265, 3.78, 11.05], [2.339, 8.563, 10.126], [2.192, 5.88, 14.375], [1.158, 9.436, 7.221], [10.282, 9.322, 8.027], [9.516, 6.332, 13.548], [7.396, 3.162, 12.941], [3.871, 9.848, 6.536], [2.032, 4.357, 14.825], [7.702, 5.45, 6.487], [3.876, 0.222, 9.444], [4.044, 6.697, 10.73], [1.332, 6.277, 10.642], [1.076, 8.554, 13.062], [7.365, 1.377, 14.968], [2.418, 7.745, 12.554], [6.388, 6.367, 6.288], [10.256, 1.015, 15.029], [8.786, 3.986, 8.88], [4.925, 8.612, 6.366], [10.233, 4.65, 9.147], [4.45, 1.598, 8.857], [5.206, 7.167, 7.048], [2.435, 0.548, 10.177], [5.641, 7.363, 8.613], [8.546, 9.056, 5.448], [6.337, 10.391, 11.538], [4.771, 2.083, 7.344], [7.656, 3.997, 5.752], [1.16, 4.878, 9.847], [1.164, 9.407, 5.61], [3.706, 4.853, 7.944], [9.131, 0.048, 5.85], [4.876, 4.881, 9.071], [3.899, 6.18, 7.008], [8.158, 3.448, 10.283], [9.299, 10.493, 7.48], [8.162, 2.543, 11.648], [1.505, 3.302, 13.632], [7.44, 1.105, 11.277], [9.624, 7.906, 7.567], [1.398, 9.836, 10.472], [3.872, 9.892, 14.252], [0.403, 3.629, 12.434], [5.063, 10.261, 10.475], [0.422, 7.996, 5.201], [4.874, 6.014, 15.267], [6.549, 6.119, 10.804], [5.347, 6.263, 9.788], [3.931, 3.467, 7.112], [6.352, 2.299, 7.212], [4.395, 0.877, 6.3], [0.125, 0.099, 5.144], [2.744, 9.601, 5.351], [1.24, 9.086, 14.571], [4.889, 4.526, 15.871], [9.46, 7.758, 5.931], [0.936, 9.834, 12.037], [7.792, 2.586, 6.558], [8.871, 6.288, 5.711], [0.095, 3.648, 18.079], [9.76, 2.48, 12.142], [10.192, 4.996, 12.926], [8.246, 1.367, 5.568], [7.373, 2.951, 14.583], [8.867, 2.793, 7.769], [0.846, 4.351, 15.935], [2.251, 5.004, 8.642], [7.91, 5.144, 8.092], [2.565, 7.246, 11.006], [3.472, 9.816, 8.123], [0.057, 9.665, 9.58], [1.827, 2.318, 18.677], [8.276, 9.463, 16.4], [1.493, 9.468, 23.853], [6.031, 9.026, 14.741], [2.108, 7.18, 17.247], [7.977, 6.351, 13.184], [5.752, 5.844, 19.767], [6.735, 5.97, 23.856], [3.144, 9.071, 19.95], [1.482, 1.842, 16.753], [1.807, 7.718, 22.037], [9.55, 9.473, 23.804], [9.547, 5.977, 23.811], [1.152, 0.3, 19.037], [2.956, 9.89, 16.787], [5.588, 0.72, 23.425], [4.338, 4.227, 21.843], [8.18, 5.973, 22.334], [3.298, 6.11, 20.185], [4.878, 7.771, 19.758], [4.337, 0.72, 21.838], [7.063, 4.222, 22.04], [7.0, 5.786, 18.199], [7.062, 0.721, 22.04], [0.334, 5.821, 19.553], [4.293, 5.98, 23.801], [8.338, 5.839, 20.182], [5.717, 9.61, 19.952], [5.591, 4.222, 23.428], [4.906, 0.857, 19.85], [7.061, 7.722, 22.043], [4.193, 4.483, 19.558], [1.81, 0.72, 22.036], [9.59, 0.721, 21.85], [9.549, 2.471, 23.805], [6.736, 9.472, 23.856], [1.808, 4.224, 22.031], [2.925, 9.469, 22.32], [4.294, 9.472, 23.793], [9.766, 0.719, 19.637], [6.53, 8.663, 16.718], [0.345, 0.72, 23.431], [9.589, 4.224, 21.851], [5.587, 7.721, 23.429], [5.241, 4.643, 17.513], [0.346, 4.22, 23.432], [7.428, 7.755, 18.623], [0.343, 7.718, 23.435], [8.695, 9.55, 20.227], [1.492, 5.966, 23.854], [7.396, 6.645, 16.252], [1.492, 2.473, 23.848], [9.238, 1.372, 17.868], [3.347, 2.526, 20.182], [10.0, 2.511, 16.406], [2.928, 5.971, 22.323], [8.178, 9.472, 22.332], [4.295, 2.472, 23.792], [9.673, 4.198, 19.78], [6.736, 2.471, 23.852], [5.997, 2.532, 19.495], [3.716, 1.071, 18.22], [8.18, 2.471, 22.331], [1.932, 9.013, 18.379], [2.927, 2.473, 22.318], [8.273, 2.35, 20.206], [0.384, 2.463, 20.158], [9.59, 7.718, 21.85], [2.569, 4.274, 18.334], [1.013, 5.531, 17.671], [9.197, 7.666, 19.637], [4.337, 7.72, 21.84], [7.8, 3.889, 18.587], [9.616, 6.518, 15.177], [10.27, 7.63, 12.921], [3.298, 7.466, 15.323], [5.181, 9.908, 14.03], [5.725, 0.183, 13.016], [8.771, 6.415, 16.236], [9.287, 6.034, 17.467], [7.084, 8.961, 11.606], [4.062, 0.087, 17.291], [7.301, 2.884, 19.368], [8.66, 3.584, 15.343], [1.999, 0.627, 14.903], [6.026, 3.635, 15.161], [6.266, 7.223, 12.563], [3.439, 3.806, 15.496], [8.588, 10.264, 14.516], [0.103, 8.423, 18.554], [5.353, 10.312, 17.134], [4.981, 7.658, 17.774]]}, "structure_after_r2SCAN": {"cell_angstrom": [10.5, 10.5, 29.0], "elements": "O O O O Si Si O Si Si Si Si O O Si O O O O Si O O O Si O O O Si Si O Si Si Si Si O O O O Si O O O Si O Si O O O O Si O O O O O O Si Si O Si O O O O O Si O O O O Si O O Hf O O O O O O O O O O O O O O Hf O Hf O Hf O O Hf O O O O O Hf Hf O Hf O O O O O Hf O Hf Hf Hf O Hf O Hf O Hf O O O O O O Hf Hf Hf O Hf O O O Hf Hf Hf O O O O Hf Hf O O O O Bi B O B O O B B O Bi O Bi O Bi O O O", "tags": "11100110101111110100100100100100010101110111101110000011010011101010010111211112112221122211221212112121222222211222121212121112221211212112111211111111111111111111", "positions_angstrom": [[1.262, 3.593, 10.905], [2.286, 8.437, 10.09], [2.228, 5.662, 14.207], [1.158, 9.436, 7.221], [10.282, 9.322, 8.027], [9.57, 6.152, 13.431], [7.4, 2.982, 12.85], [3.871, 9.848, 6.536], [2.037, 4.141, 14.654], [7.702, 5.45, 6.487], [3.894, 0.207, 9.436], [4.11, 6.676, 10.727], [1.417, 6.118, 10.742], [1.108, 8.416, 13.03], [7.522, 1.172, 14.889], [2.49, 7.674, 12.543], [6.388, 6.367, 6.288], [10.274, 0.844, 14.768], [8.786, 3.986, 8.88], [4.925, 8.612, 6.366], [10.214, 4.684, 9.158], [4.45, 1.598, 8.857], [5.206, 7.167, 7.048], [2.469, 0.456, 10.219], [5.641, 7.363, 8.613], [8.546, 9.056, 5.448], [6.357, 10.281, 11.474], [4.771, 2.083, 7.344], [7.656, 3.997, 5.752], [1.166, 4.811, 9.83], [1.164, 9.407, 5.61], [3.706, 4.853, 7.944], [9.131, 0.048, 5.85], [4.887, 4.862, 9.052], [3.899, 6.18, 7.008], [8.148, 3.392, 10.251], [9.299, 10.493, 7.48], [8.172, 2.402, 11.548], [1.52, 3.089, 13.464], [7.467, 0.97, 11.165], [9.624, 7.906, 7.567], [1.414, 9.749, 10.465], [3.911, 9.691, 14.109], [0.41, 3.438, 12.291], [5.083, 10.198, 10.425], [0.422, 7.996, 5.201], [4.91, 5.723, 15.066], [6.607, 6.036, 10.74], [5.386, 6.233, 9.76], [3.931, 3.467, 7.112], [6.352, 2.299, 7.212], [4.395, 0.877, 6.3], [0.125, 0.099, 5.144], [2.744, 9.601, 5.351], [1.233, 8.929, 14.545], [4.872, 4.244, 15.691], [9.46, 7.758, 5.931], [0.961, 9.72, 12.037], [7.792, 2.586, 6.558], [8.871, 6.288, 5.711], [0.077, 3.388, 17.867], [9.766, 2.298, 12.013], [10.203, 4.807, 12.788], [8.246, 1.367, 5.568], [7.387, 2.733, 14.474], [8.867, 2.793, 7.769], [0.845, 4.124, 15.748], [2.251, 5.004, 8.642], [7.91, 5.144, 8.092], [2.61, 7.159, 11.001], [3.472, 9.816, 8.123], [0.065, 9.658, 9.58], [1.805, 2.05, 18.464], [8.359, 9.195, 16.227], [1.476, 9.18, 23.63], [6.082, 8.861, 14.622], [2.159, 6.896, 17.057], [8.037, 6.243, 13.076], [5.731, 5.585, 19.562], [6.718, 5.682, 23.633], [3.124, 8.791, 19.712], [1.453, 1.582, 16.545], [1.79, 7.43, 21.813], [9.533, 9.185, 23.58], [9.53, 5.69, 23.587], [1.118, 0.021, 18.803], [2.99, 9.626, 16.609], [5.571, 0.433, 23.201], [4.32, 3.94, 21.62], [8.162, 5.686, 22.111], [3.274, 5.829, 19.966], [4.867, 7.504, 19.539], [4.32, 0.433, 21.615], [7.046, 3.935, 21.817], [6.973, 5.524, 17.994], [7.045, 0.434, 21.817], [0.314, 5.536, 19.371], [4.276, 5.692, 23.578], [8.308, 5.558, 19.963], [5.692, 9.345, 19.757], [5.574, 3.934, 23.204], [4.883, 0.589, 19.621], [7.044, 7.434, 21.819], [4.172, 4.208, 19.347], [1.794, 0.433, 21.813], [9.573, 0.434, 21.627], [9.532, 2.184, 23.582], [6.719, 9.184, 23.633], [1.791, 3.936, 21.807], [2.908, 9.182, 22.097], [4.277, 9.185, 23.57], [9.741, 0.448, 19.414], [6.589, 8.462, 16.59], [0.328, 0.432, 23.208], [9.572, 3.936, 21.628], [5.57, 7.433, 23.205], [5.205, 4.38, 17.328], [0.328, 3.933, 23.208], [7.409, 7.501, 18.437], [0.326, 7.431, 23.211], [8.711, 9.259, 20.003], [1.475, 5.679, 23.631], [7.407, 6.422, 16.067], [1.475, 2.186, 23.624], [9.213, 1.121, 17.655], [3.321, 2.239, 19.974], [9.952, 2.263, 16.201], [2.911, 5.684, 22.1], [8.161, 9.184, 22.109], [4.278, 2.185, 23.569], [9.646, 3.922, 19.554], [6.719, 2.184, 23.628], [5.959, 2.281, 19.302], [3.696, 0.864, 17.991], [8.163, 2.184, 22.107], [1.913, 8.751, 18.147], [2.91, 2.185, 22.095], [8.235, 2.068, 19.983], [0.355, 2.18, 19.937], [9.573, 7.431, 21.627], [2.544, 4.001, 18.135], [1.007, 5.286, 17.486], [9.202, 7.371, 19.416], [4.32, 7.432, 21.617], [7.76, 3.618, 18.374], [9.669, 6.291, 15.064], [10.344, 7.452, 12.839], [3.373, 7.21, 15.179], [5.222, 9.751, 13.927], [5.781, 0.088, 12.967], [8.774, 6.172, 16.08], [9.25, 5.774, 17.325], [7.071, 8.836, 11.553], [4.066, -0.152, 17.108], [7.263, 2.621, 19.157], [8.628, 3.454, 15.231], [2.024, 0.465, 14.7], [5.981, 3.29, 15.034], [6.294, 7.088, 12.52], [3.42, 3.55, 15.322], [8.639, 10.014, 14.34], [0.111, 8.087, 18.311], [5.376, 10.091, 17.012], [4.994, 7.393, 17.55]]}, "run_times": ["melt and quench of 2 cells with the learned potential PET-MAD, 64 runs (164 atoms): 2,165 to 8,249 s each on 4 vCPUs (AMD EPYC, Intel Xeon).", "r²SCAN relaxation, 128 runs (164 atoms): 113 to 926 s each on 16 vCPUs (AMD EPYC, Intel Xeon).", "HSE06 single point, 4 runs (164 atoms): 850 to 1,168 s each on 16 vCPUs (Intel Xeon)."]}